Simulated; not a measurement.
{"formula": "BaCoTe2O8", "space_group": "C2/m", "property": "Bader charges", "method": {"name": "r²SCAN+U (U = 2.3 eV on Co), with Bader's analysis of the density", "program": "our DFT code", "known_error": "In our tests on over 100 crystals, our DFT code's and VASP's mean charges of an element differed by 0.01 e in the median, and by about 0.3 e at most, in perchlorates, where our DFT code's match a calculation with all the electrons."}, "notes": ["Sites are numbered by element in the order of the structure's list, and are given only where an element's atoms differ by 0.05 e or more.", "A Bader charge is not an oxidation state: in a salt it's usually smaller, and in an alloy it also counts how the atoms share the space.", "Our own script averages the atoms' charges, and gives any maximum of the density on a bond between two like atoms of a non-metal or metalloid to those atoms.", "The values leave out spin–orbit coupling.", "The remaining notes are on the crystal's structure and ground state.", "In our tests on oxides, the gap in r²SCAN with a U missed measured ones by 0.5 eV on average, and was about as often too wide as too narrow.", "r²SCAN+U can choose the wrong magnetic order, or give one to a crystal that really has none."], "values": {"mean_charges_e": {"Ba": 1.71, "Co": 1.5, "Te": 3.15, "O": -1.19}, "charges_of_unlike_sites_e": {"O1": -1.13, "O2": -1.2, "O3": -1.21}, "mean_basin_volumes_Å3": {"Ba": 25.7, "Co": 9.1, "Te": 12.8, "O": 16.6}}, "structure": {"cell": {"a": 8.49, "b": 5.839, "c": 7.936, "beta": 95.4}, "sites": [["Ba", "2a", 0, 0, 0], ["Co", "2c", 0, 0, 0.5], ["Te", "4i", 0.3774, 0, 0.7032], ["O", "4i", 0.236, 0, 0.5169], ["O", "4i", 0.3061, 0, 0.9127], ["O", "8j", -0.0013, 0.2431, 0.2989]], "relaxed_in": "r²SCAN+U (U = 2.3 eV on Co)", "starting_structure": "a calculated one from the Alexandria database"}, "ground_state": {"method": "r²SCAN+U", "program": "our DFT code", "energy_above_hull_meV_per_atom": 159, "magnetic_order": "antiferromagnetic"}, "run_times": {"this_property": ["Our DFT code, r²SCAN+U single point with Bader charges (24 atoms, 120 k-points, spin-polarised): 47 s on 16 vCPUs (AMD EPYC)."]}}